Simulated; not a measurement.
{"film": "amorphous In–Zn oxide (In:Zn = 1:3)", "defect": "an oxygen vacancy", "method": "Plane-wave PAW DFT in VASP 6.6.1, with the potentials In_d, Ga_d_GW, Zn, O and H, at 450 eV, in a periodic amorphous cell of about 72 metal atoms, made self-consistent at the one k-point (¼, ¼, ¼). Each run begins with a rough one in PBEsol, which in a charged cell gives a BRMIX warning, as it starts from neutral atoms. Every run is a single point at a structure that r²SCAN relaxed in our DFT code, in a cell that a learned potential had quenched. A defect's structure is a minimum from a search about one site. It needn't be the lowest there, nor its charge the stable one. The cell has one defect for about 100 O, and a uniform background cancels any charge. Its O are matched to the perfect film's by the least movement, which also names any vacant site, and a distance from the defect is from the nearest of that site and its H. r²SCAN and LAK are meta-GGAs, and HSE06 is a screened hybrid. A hyperfine coupling, as ESR or ENDOR sees it, is between the cell's one unpaired electron and a nucleus, with the atoms at rest, scalar relativity and no spin–orbit coupling. It has an isotropic (Fermi contact) part and a dipolar one, and its principal values include both. The core's polarisation is included for O, and left out for the metals. The nuclear g-factors are 5.586 for ¹H, −0.758 for ¹⁷O, 1.231 for ¹¹⁵In, 1.344 for ⁶⁹Ga and 0.350 for ⁶⁷Zn, from PySCF's table. An atom's spin is that within its own sphere, so the atoms' spins add up to less than one, and H's small sphere holds only about 37% of a neutral H atom's. The spread is the share of the atoms over which the spin lies, by the participation ratio of their spins' sizes. The pattern's standard deviation is that in field of all the ESR lines together, resolved splittings included, from the couplings of all the cell's In, Ga and H, taken as those isotopes, over all directions, at a g of 2 and in a much greater field. It isn't one line's width, and where one nucleus gives most of it, ESR may see separate lines. In, Ga and Zn count as bonded to O within 2.65, 2.35 and 2.5 Å, and to H within 2.45, 2.2 and 2.25, and H to O within 1.3.", "film's_making": "The film is modelled by 7 cubic, periodic and stoichiometric cells of 153 atoms, with no surface and no hydrogen of their own. A learned potential cooled each from a melt, at 30 K/ps from 1,900 to 700 K, at no pressure. Most compositions were cooled more slowly, but those like this one then tend to crystallise. 3 more of this film's cells were dropped for beginning to crystallise. r²SCAN relaxed the cells to zero pressure, though a cube keeps a shear stress of about 1 GPa, and aged them: it put a vacancy (neutral, and +2) or a proton at each O, or a hydride beside each metal atom, relaxed, undid that and relaxed again, and kept any form that was over 0.04 eV lower with no O–O or metal–metal bond. A wider search can still find lower ones. A sputtered or ALD film isn't made so, and its structure may differ.", "known_errors": "Such a form is almost never the stable one, and many sites have none. Of about 2,100, 99% lay over the mean of the two neighbouring charges in HSE06, and a neutral H atom by 1.7 to 3.2 eV. In eight small radicals in r²SCAN, each element's largest principal values were on average within 3% of those of PySCF with all electrons. In another, whose spin lies in a p orbital of O, r²SCAN's isotropic part there was 50% too large, and HSE06's 4%. At a Zn with spin in its d shell, the core's term that is left out can exceed the isotropic coupling. In six defects' cells in r²SCAN, four k-points moved the largest isotropic coupling by at most 3%, though in three the gap closed, so a larger cell, which wasn't tried, might not hold the electron so. LAK's and HSE06's values are at r²SCAN's structure, and would differ at their own. No second code has repeated a film.", "lab_check": "Against the largest principal values at ten nuclei, of interstitial Zn in ZnSe, H in CaF₂, muonium in MgO and the radicals ZnH, GaO and InO, HSE06's median miss was 5%, with eight within 30%, which passes our bars of 15% and three quarters. r²SCAN's was 5%, and LAK's 6%. But the only Ga and In among them, in GaO and InO, were 46 and 68% too small in HSE06, 30 and 44% in r²SCAN, and 10 and 12% in LAK. We found no measured coupling of a vacancy, or in a film.", "series": "Hyperfine couplings: oxygen vacancies in amorphous In–Zn oxide (In:Zn = 1:3)", "cell": {"name": "cell 7, site 129", "atoms_with_no_defect": "In18 Zn54 O81", "side_Å": 12.42, "film's_density_g/cm³": 6.03}, "charge": "+1", "metals_about_the_vacant_site_in_the_perfect_film": "InZn3", "atoms_within_4_Å_of_the_defect_or_described_below,_by_their_numbers_in_this_cell,_xyz_in_Å": "the vacant site: 0.00 0.00 0.00; Zn 57: -0.38 0.32 1.73; Zn 32: -1.31 -1.34 -0.70; Zn 36: 1.80 -1.45 -0.58; In 8: -0.44 2.53 -0.30; O 117: 0.42 2.14 1.65; O 89: 0.75 -0.94 2.67; O 95: 2.00 -0.38 -2.16; O 126: -0.47 1.86 -2.32; O 91: -2.36 1.88 0.20; O 141: -0.77 -1.35 -2.63; Zn 59: 0.30 0.14 -3.08; O 116: -3.10 -0.75 -0.45; O 151: 3.21 -0.24 0.22; O 142: 1.78 2.57 -0.88; Zn 64: 2.99 1.10 -1.17; O 144: -0.91 -3.22 -0.70; O 79: 1.76 -2.88 0.67; O 110: -1.79 1.00 2.90; In 7: 2.91 -1.03 2.17; In 5: 2.43 2.53 2.22", "about_this_form": ["A wider search in r²SCAN has since found a lower form at this site and charge.", "In r²SCAN this form's highest filled level lies over the conduction edge or within 0.6 eV of it, so in a larger cell the band may take its electrons.", "The perfect film here is a lower form of the cell, to which the search for this defect led."], "electrons": "one more than O²⁻, OH⁻, H⁻ and H₂ need", "energy_over_the_mean_of_the_two_neighbouring_charges'_forms_in_HSE06_in_dft,_which_is_positive_if_this_form_is_never_the_stable_one_eV": 0.4, "spin's_spread": {"r²SCAN": 0.114, "LAK": 0.099, "HSE06": 0.087}, "atom_with_the_most_spin_in_its_sphere": {"r²SCAN": "Zn 57", "LAK": "Zn 57", "HSE06": "Zn 57"}, "nuclei,_which_are_any_H_and_the_atoms_with_the_most_spin_or_contact_density": [{"nucleus": "⁶⁷Zn of atom 57", "neighbours": "O at 1.94, 1.96 and 1.98 Å; nearest metal Zn at 2.93 Å", "from_the_defect_Å": 1.8, "in_the_perfect_film": "O at 1.94, 1.94, 1.94 and 2.09 Å; nearest metal In at 2.87 Å", "moved_from_there_Å": 0.19, "spin_in_s,_p_and_d": {"r²SCAN": "0.042 0.037 0.003", "LAK": "0.044 0.040 0.004", "HSE06": "0.047 0.040 0.003"}, "isotropic_coupling_MHz": {"r²SCAN": 190, "LAK": 192, "HSE06": 205}, "principal_values_MHz": {"r²SCAN": [183, 185, 204], "LAK": [183, 185, 208], "HSE06": [196, 198, 219]}}, {"nucleus": "⁶⁷Zn of atom 32", "neighbours": "O at 1.91, 1.92 and 2.01 Å; nearest metal Zn at 3.01 Å", "from_the_defect_Å": 2.0, "in_the_perfect_film": "O at 1.93, 1.97, 1.97 and 2.04 Å; nearest metal Zn at 2.91 Å", "moved_from_there_Å": 0.06, "spin_in_s,_p_and_d": {"r²SCAN": "0.029 0.034 0.008", "LAK": "0.030 0.037 0.009", "HSE06": "0.034 0.038 0.007"}, "isotropic_coupling_MHz": {"r²SCAN": 130, "LAK": 128, "HSE06": 145}, "principal_values_MHz": {"r²SCAN": [121, 124, 143], "LAK": [119, 122, 144], "HSE06": [136, 139, 160]}}, {"nucleus": "¹⁷O of atom 89", "neighbours_(and_how_many_O_each_metal_has)": "Zn at 1.94 Å (3 O), Zn at 2.07 Å (4 O), In at 2.12 Å (5 O), In at 2.22 Å (6 O)", "from_the_defect_Å": 2.93, "in_the_perfect_film": "Zn at 1.94 Å (4 O), Zn at 2.01 Å (4 O), In at 2.08 Å (5 O), In at 2.21 Å (6 O)", "moved_from_there_Å": 0.14, "spin_in_s,_p_and_d": {"r²SCAN": "0.005 0.031 0.000", "LAK": "0.005 0.036 0.000", "HSE06": "0.005 0.030 0.000"}, "isotropic_coupling_MHz": {"r²SCAN": -43.0, "LAK": -44.9, "HSE06": -47.0}, "principal_values_MHz": {"r²SCAN": [-36.7, -37.0, -55.5], "LAK": [-38.0, -38.5, -58.0], "HSE06": [-40.8, -40.8, -59.4]}}, {"nucleus": "¹⁷O of atom 144", "neighbours_(and_how_many_O_each_metal_has)": "Zn at 1.90 Å (4 O), Zn at 1.92 Å (3 O), Zn at 2.13 Å (5 O), Zn at 2.16 Å (5 O)", "from_the_defect_Å": 3.42, "in_the_perfect_film": "Zn at 1.95 Å (4 O), Zn at 1.97 Å (4 O), Zn at 2.08 Å (5 O), Zn at 2.12 Å (5 O)", "moved_from_there_Å": 0.02, "spin_in_s,_p_and_d": {"r²SCAN": "0.002 0.034 0.000", "LAK": "0.002 0.037 0.000", "HSE06": "0.003 0.032 0.000"}, "isotropic_coupling_MHz": {"r²SCAN": -19.6, "LAK": -21.3, "HSE06": -20.6}, "principal_values_MHz": {"r²SCAN": [-12.9, -13.0, -33.0], "LAK": [-14.4, -14.5, -34.8], "HSE06": [-14.1, -14.4, -33.4]}}, {"nucleus": "¹¹⁵In of atom 8", "neighbours": "O at 2.09, 2.13, 2.16, 2.17 and 2.29 Å; nearest metal Zn at 3.00 Å", "from_the_defect_Å": 2.59, "in_the_perfect_film": "O at 2.11, 2.11, 2.26, 2.27, 2.29 and 2.31 Å; nearest metal Zn at 2.87 Å", "moved_from_there_Å": 0.32, "spin_in_s,_p_and_d": {"r²SCAN": "0.003 0.000 0.002", "LAK": "0.002 -0.001 0.002", "HSE06": "0.004 0.001 0.002"}, "isotropic_coupling_MHz": {"r²SCAN": 101, "LAK": 56, "HSE06": 105}, "principal_values_MHz": {"r²SCAN": [98, 98, 106], "LAK": [53, 53, 62], "HSE06": [101, 102, 112]}}, {"nucleus": "¹¹⁵In of atom 5", "neighbours": "O at 2.12, 2.13, 2.21, 2.24 and 2.25 Å; nearest metal Zn at 2.90 Å", "from_the_defect_Å": 4.15, "in_the_perfect_film": "O at 2.12, 2.17, 2.18, 2.23, 2.36 and 2.45 Å; nearest metal Zn at 2.96 Å", "moved_from_there_Å": 0.32, "spin_in_s,_p_and_d": {"r²SCAN": "0.003 0.001 0.000", "LAK": "0.002 0.001 0.000", "HSE06": "0.003 0.001 0.000"}, "isotropic_coupling_MHz": {"r²SCAN": 91.0, "LAK": 64.8, "HSE06": 80.8}, "principal_values_MHz": {"r²SCAN": [89.8, 89.9, 93.1], "LAK": [63.7, 63.8, 66.9], "HSE06": [79.6, 79.7, 83.2]}}], "ESR_pattern's_standard_deviation_mT": {"whole": {"r²SCAN": 20.2, "LAK": 13.2, "HSE06": 18.6}, "without_the_nucleus_that_adds_most": {"r²SCAN": 17.3, "LAK": 11.4, "HSE06": 15.1}}, "run_times": ["r²SCAN single point with spin, and hyperfine couplings, in VASP (152 atoms): 989 s on 16 vCPUs (Intel Xeon).", "LAK single point with spin, and hyperfine couplings, in VASP (152 atoms): 1,638 s on 16 vCPUs (AMD EPYC).", "HSE06 single point with spin, and hyperfine couplings, in VASP (152 atoms): 4,143 s on 32 vCPUs (AMD EPYC)."]}